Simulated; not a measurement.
{"formula": "SrRh3Si2", "space_group": "Imma", "property": "orbital make-up of the electronic states", "method": {"name": "r²SCAN, with Löwdin's projections of the states", "program": "our DFT code", "known_error": "In our tests on 61 crystals, our DFT code and VASP agreed within 0.05 eV on a centre and 1 point on a share nine times in ten, but another choice of orbitals often changes a share by 10 to 60% of itself, and typically moves a centre by 0.1 eV, or by 0.3 for an early metal's d and 0.7 for a metal's p."}, "notes": ["Our DFT code projects the states on free atoms' orbitals, made orthogonal by Löwdin's method, and our own script averages over energy, so counts and shares are approximate.", "A shell's centre is the mean energy of the middle 80% of its filled states, over all its element's atoms, and its marks are the means around their 10% and 90% points. Its count includes its share of the bonds, so a formally empty shell has one too.", "Energies are from the Fermi level, and states are counted down to −12 eV, or −17 for Si 3p. A shell may have gaps between its marks, so its centre is a mean and needn't be a level. Weight in a distant band can pull a mark far out, and the centre too.", "Densities of states are of both spins, and are converged to about 5%, except beside narrow peaks and in dips. Those at the Fermi level are averaged over about 0.1 eV, so beside a steep edge they take in its tail.", "The rest of the states lies in shells that aren't named, such as most elements' outer s, or in no orbital, as between the atoms. Most metals' empty p shells aren't projected on, so their neighbours' counts and shares take in part of that weight.", "The empty d shell of Sr is projected on for the shares, and not for the counts.", "The d shell of Sr is wide enough to take in part of the neighbours' states, so its weight at the Fermi level can be too high."], "structure": {"cell": {"a": 7.038, "b": 9.883, "c": 5.679}, "sites": [["Sr", "4e", 0, 0.25, 0.7249], ["Rh", "4c", 0.25, 0.25, 0.25], ["Rh", "8f", 0.282, 0, 0], ["Si", "8h", 0, 0.0775, 0.2032]], "relaxed_in": "r²SCAN", "starting_structure": "a calculated one, made by putting other elements into a structure from the Materials Project or the Crystallography Open Database and relaxing it with the learned potential PET-OMat"}, "values": {"filled_shells": {"Rh 4d": {"electrons_per_atom": 8.5, "centre_eV": -2.63, "lower_mark_eV": -5.1, "upper_mark_eV": -1.0}, "Si 3p": {"electrons_per_atom": 2.8, "centre_eV": -3.83, "lower_mark_eV": -6.2, "upper_mark_eV": -0.8}}, "states_at_the_fermi_level_per_eV_per_atom": 0.34, "mean_states_per_eV_per_atom_in_ranges_from_the_fermi_level": {"−1.5 to 0 eV": 0.87, "−0.3 to 0 eV": 0.39, "0 to 0.3 eV": 0.32, "0 to 1.5 eV": 0.3}, "shares_at_the_fermi_level_percent": {"Rh 4d": 53, "Si 3p": 27, "Sr 4d": 8, "the rest": 13}, "states_at_the_fermi_level_per_eV_per_atom_of_its_element": {"Sr 4d": 0.15, "Rh 4d": 0.36, "Si 3p": 0.27}}, "ground_state": {"method": "r²SCAN", "program": "our DFT code", "energy_above_hull_meV_per_atom": 0, "magnetic_order": "none"}, "notes_on_the_results": {"notes": ["Within 1.5 eV of the Fermi level the density of states, per eV and atom and averaged over about 0.1 eV, is highest (1.66) at −1.25 eV. Within 1.5 eV of the Fermi level it is lowest (0.067) at +0.75 eV."]}, "run_times": {"this_property": ["Our DFT code, r²SCAN single point with density of states, 2 runs (12 atoms, 8×8×8 k-mesh, 15×15×15 k-mesh for the density of states): 48 s each on 16 vCPUs (AMD EPYC).", "Of these, the runs added for the analysis of the shells (methods run: r²SCAN) used 13 vCPU-minutes.", "Of these, the runs added for the analysis of the Fermi level (methods run: r²SCAN) used 13 vCPU-minutes.", "A calculation may also rest on runs that weren't added for it."]}}